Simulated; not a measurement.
{"formula": "FePd4Cu3", "space_group": "P4/mmm", "property": "magnetic ground state among collinear orders", "method": {"name": "r²SCAN", "program": "dft", "known_error": "On metals of V to Ni other than oxides and halides in our tests, it told rightly whether a magnet has a net moment or is an antiferromagnet in 82 of 96, made strong magnets' net moments 14% too large on average, and gave moments to 13 of 22 that have no magnetic order. Its competing phases and elements may have used one too. Put on one zero, their energies agreed within 0.13 meV per atom in nine of ten, but about one magnetic run in fifty ended in another state."}, "notes": ["The moments are spins alone, and a site's is that within a sphere whose radius is about 0.4 of its atom's shortest bond.", "A label such as Cu2 counts that element's sites, in the structure's order.", "Moments that are too large can reverse the polarisation's sign, as they do in iron.", "In our tests r²SCAN made most magnetic metals' net moments too large, a few by over half. A weak moment can be several times too large, and even a large one may not be real."], "caution": "Some of these results are doubtful; see the notes after them.", "values": {"magnetic_order": "ferromagnetic", "kind_of_order_is_decided_in_this_method": true, "net_moment_μB_per_formula_unit": 4.11, "magnetisation_T": 0.45, "site_moments_μB": {"Fe": 3.5, "Pd": 0.17, "Cu2": 0.03}, "spin_polarisation_at_fermi_level_percent": -32, "list_of_orders": [{"order": "parallel spins", "energy_meV_per_magnetic_atom": 0}, {"order": "spins opposed in none of the Fe–Fe pairs at 4.18 Å and half at 6.12 Å", "energy_meV_per_magnetic_atom": 17.4}, {"order": "spins opposed in none of the Fe–Fe pairs at 4.18 Å and all at 6.12 Å", "energy_meV_per_magnetic_atom": 48}, {"order": "spins opposed in all of the Fe–Fe pairs at 4.18 Å and none at 6.12 Å", "energy_meV_per_magnetic_atom": 74}]}, "structure": {"cell": {"a": 4.18, "c": 6.118}, "sites": [["Fe", "1a", 0, 0, 0], ["Pd", "4i", 0, 0.5, 0.2499], ["Cu", "1b", 0, 0, 0.5], ["Cu", "1c", 0.5, 0.5, 0], ["Cu", "1d", 0.5, 0.5, 0.5]], "relaxed_in": "r²SCAN", "starting_structure": "a calculated one from the Alexandria database"}, "ground_state": {"method": "r²SCAN", "program": "dft", "energy_above_hull_meV_per_atom": 0}, "notes_on_the_results": {"notes": ["By their coarse meshes of k-points, the list's energies can be several meV off.", "The polarisation is averaged over about 0.1 eV, and is negative since it favours the minority spin.", "This is the lowest state found from eight collinear starts. The list's distances and energies, per Fe, are from rougher runs with fewer k-points, on the structure relaxed from parallel spins. With the two compared states relaxed and with the full k-points, the best other state of short period (spins opposed in none of the pairs at 4.18 Å and all at 6.12 Å) lies 41 meV per Fe higher. An order that turns over less often, as with two layers up and two down, or unevenly, as with one spin in four, lies closer to parallel spins, at +20 meV per Fe with the full k-points, but isn't counted as the best other state. The list leaves out further states, from +97 up."]}}